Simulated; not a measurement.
{"reaction": "[WOF₂(OH)₂]⁻ + H₂O + H⁺ + e⁻ ⇌ [WF₂(OH)₃(H₂O)]⁻", "what": "Reduction of W(V) with 2 × fluoride, at a net charge of −1, to W(IV), with a proton for each electron", "ligand": {"name": "fluoride", "as_a_neutral_molecule": "HF", "SMILES_without_its_movable_protons,_and_with_its_donors_numbered": "[F-:1]"}, "about": "An equilibrium in water at 25 °C and infinite dilution, of the sort that decides what wet etches, cleans and polishes dissolve and keep in solution. A complex here has one central atom, and is given in its lowest form found, with whatever number of bound waters that has. Ions and ligands are crossed to fill series, so many of these species would really precipitate, polymerise or react further, or form too slowly to be seen, and none of that is considered.", "series": ["Reduction of M(V) with 2 × fluoride, at a net charge of −1, to M(IV), with a proton for each electron", "Reduction of W(V) with 2 × L, at a net charge of −1, to W(IV), with a proton for each electron", "Reduction of W(V) with n × fluoride, at a net charge of −1, to W(IV), with a proton for each electron", "Reduction of W(V) with 2 × fluoride, at a net charge of q, to W(IV), with a proton for each electron"], "method": {"solvent": "There are two models of the water, both inside a continuum. The fuller one gives each solute 12 explicit outer waters, beyond any that are bound to its centre. The other has no outer waters. The continuum has no hydrogen bonds, and hydrates small or highly charged ions too weakly, so without outer waters a reaction that neutralises charge is often too favourable by many powers of ten.", "structures": "The learned potential OrbMol-v2, with a cheap continuum and corrections from DFT, searched the number of bound waters, the donors, the protons' places, the shape and the conformation. The lowest forms were then relaxed in B3LYP-D4 by PySCF, in C-PCM water with SMD's radii, with def2-SVP on H to F, def2-TZVP on heavier atoms (less the main groups' f functions), and diffuse functions on N, chalcogens and halogens. They were ranked by their free energy in ωB97M-V, the main method, less 8 kJ/mol for each bound water, which is our estimate of its gain from outer waters. The lowest was given outer waters, as were any close second and any likely form with one or two more bound waters, which may last only among outer ones. The lowest of those was then taken, by that method and the potential's vibrations, or by DFT's own where those were in doubt. It's used in every method. The model with no outer waters uses the form from which that cluster was begun, which needn't be its own lowest. Except under its clusters, a species is described below as it is with no outer waters.", "outer_waters": "The learned potential searched about 250 arrangements of the outer waters on that form, and B3LYP-D4 relaxed the whole of the likeliest cluster in which the solute keeps its protons and ligands. Its vibrations are from one-sided differences of DFT's forces, less the potential's estimate of their anharmonic error. A solute X has the chemical potential of X(H₂O)₁₂, less that of (H₂O)₁₂ at a twelfth of the liquid's concentration. One minimum so stands for the liquid's many arrangements. Bound waters may come off as it relaxes, which leaves more than 12 outer ones, and those further ones are subtracted at water's own chemical potential. The solute's conformation isn't searched again among the waters, so it may keep an inner hydrogen bond that they would really open. A free ligand, or an ion with only water's ligands, usually has the mean of two or three independent searches. Any CCSD(T) value with outer waters is ωB97M-V's, plus what CCSD(T) changes in the reaction without them, in which each proton is for this counted as H₃O⁺ less H₂O. There is none if a species has another form among the waters.", "free_energies": "All methods share the terms for nuclear motion: a rigid rotor with B3LYP-D4's unscaled harmonic vibrations, from differences of its forces, with Grimme's free-rotor entropy for modes under about 100 cm⁻¹. Small imaginary wavenumbers, which waters' nearly free turns often give, count as real. The terms include the spin's multiplicity and the symmetry number, which for a complex and its clusters is that of its donors on the nearest ideal polyhedron, halved if it's chiral and its ligand isn't. A linear complex has the whole molecule's, if that is larger. Other forms, conformers and orbital degeneracy aren't counted. Solutes are at 1 mol/L, and water is the pure liquid.", "stand_ins": "So it searched again, with a closed-shell element standing in for the centre, for the forms and outer waters of [WOF₂(OH)₂]⁻, and for the forms and outer waters of [WF₂(OH)₃(H₂O)]⁻. DFT relaxed both results with the real element, and the second was taken if it was clearly lower or a new form.", "energies": "Final energies are single points by PySCF, in the def2-TZVPD basis with density fitting, in SMD's continuum of water at 25 °C, with SMD18's radii for Br and I and at least 2 Å for each metal. Elements past Kr have def2's scalar-relativistic core potentials, and there is no other relativity, no spin–orbit coupling and no counterpoise correction. The second continuum is C-PCM, with 1.2 times the van der Waals radii (1.32 Å for H, and at least 2.4 Å for metals) and no surface tensions. The values in a vacuum are on the same structures. There most ions with two or more negative charges don't bind their last electrons, which only the basis holds in. Open shells are unrestricted. Several fillings of the centre's open shell were tried where its levels lie close.", "water": "With outer waters, a water molecule's chemical potential is the step from (H₂O)₁₂ to (H₂O)₁₃, by the means of about 16 searches of each. Without them, it's that of one molecule in the continuum, at 55.34 mol/L.", "electrons": "The electron is at the standard hydrogen electrode, with H₂ gas at 1 bar calculated in the same method.", "properties": "Charges, spins and Wiberg's bond orders are of ωB97M-V's orbitals in SMD, in intrinsic atomic orbitals that are built on the free atoms' Hartree–Fock orbitals. The frontier levels are that calculation's too, where the lowest empty one is often a diffuse state, and the dipole is about the centre of mass.", "tests": "Of 464 species that were searched again with twice the starts, 13 came out over 14 kJ/mol lower with outer waters, which is 2.5 powers of ten in a constant, and 13 as much higher. The largest fall was 25 kJ/mol. Of 925 searches of outer waters on ions that had several, 1 ended over 25 kJ/mol above their middle one, or the lower of two. Such a stray is left out, but wouldn't be noticed in a complex with a ligand, which nearly always has only one. In 189 reactions with no outer waters, ωB97M-V/def2-QZVPPD was 2.9 kJ/mol from the main method on average (4.2% of their free energies' mean size). In 189 reactions with no outer waters, ωB97M-V by Psi4 was 0.9 kJ/mol from the main method on average (1.3% of their free energies' mean size).", "runs": "The runs below include those on rival forms, whose warnings needn't apply to the forms that are used."}, "results": [{"model": "with 12 outer waters", "equation": "[WOF₂(OH)₂]⁻ + H₂O + H⁺ + e⁻ ⇌ [WF₂(OH)₃(H₂O)]⁻", "known_error": "Against 76 potentials that were measured, or follow from measured constants, ωB97M-V's values with 12 outer waters were 0.20 V off on average (34% of their mean size), with a mean error of +0.12. The other methods' average misses were: PBE0-D3(BJ) 0.19, r²SCAN-D4 0.31, CCSD(T) 0.08 (on 12). Between like-charged cases that differ only in the ion or the ligand, the 104 changes were off by 35% of their measured mean size, and 96% of the 83 of 0.2 V or more had the right sign. Within one oxidation state, the 46 changes were off by 14% of their measured mean size, and 100% of the 35 of 0.2 V or more had the right sign. The check of ωB97M-V, whose marks were 0.3 V, 50% and 85%, was passed. For the 6 with this case's charges, the mean error was +0.17, with a standard deviation of 0.39. Too few have this ion or this ligand to give an error for those.", "scatter": "Independent searches of one solute's outer waters scatter by about 6 kJ/mol, which here is a standard deviation of about 0.08 in the value.", "standard potential against the hydrogen electrode, in V": {"ωB97M-V": -0.79, "PBE0-D3(BJ)": -1.02, "r²SCAN-D4": -1.14}, "agreement": "The 3 methods agree in sign, and span 0.35, or 44% of ωB97M-V's value. They share the structures and the model of the water, whose errors aren't in that spread."}, {"model": "with no outer waters", "equation": "[WOF₂(OH)₂]⁻ + H₂O + H⁺ + e⁻ ⇌ [WF₂(OH)₃(H₂O)]⁻", "known_error": "Against 76 potentials that were measured, or follow from measured constants, ωB97M-V's values with no outer waters were 0.47 V off on average (83% of their mean size), with a mean error of +0.43. The other methods' average misses were: PBE0-D3(BJ) 0.36, r²SCAN-D4 0.27, LC-ωPBE-D3(BJ) 0.44, CCSD(T) 0.29 (on 12). Between like-charged cases that differ only in the ion or the ligand, the 104 changes were off by 29% of their measured mean size, and 99% of the 83 of 0.2 V or more had the right sign. Within one oxidation state, the 46 changes were off by 18% of their measured mean size, and 100% of the 35 of 0.2 V or more had the right sign. The check of ωB97M-V, whose marks were 0.3 V, 50% and 85%, was missed. For the 6 with this case's charges, the mean error was +0.29, with a standard deviation of 0.45. Too few have this ion or this ligand to give an error for those.", "standard potential against the hydrogen electrode, in V": {"ωB97M-V": -1.06, "PBE0-D3(BJ)": -1.19, "r²SCAN-D4": -1.35, "LC-ωPBE-D3(BJ)": -1.03}, "agreement": "The 4 methods agree in sign, and span 0.32, or 30% of ωB97M-V's value. They share the structures and the model of the water, whose errors aren't in that spread.", "in_another_continuum": {"ωB97M-V in C-PCM": -1.03}}], "change_per_unit_of_pH_V": -0.059, "free_energy's_parts_kJ_per_mol, with H₂ as the reductant": {"ωB97M-V energy in a vacuum": 88.4, "ωB97M-V SMD solvation": -38.5, "B3LYP-D4 nuclear motion, with spin and symmetry": 52.4, "total with no outer waters": 102.2, "ωB97M-V change to the model with outer waters": -26.0, "total with 12 outer waters": 76.2}, "species": [{"species": "[WOF₂(OH)₂]⁻", "spin": "doublet", "spins_tried": ["doublet"], "ωB97M-V_⟨S²⟩": 0.754, "coordination_number": 5, "shape": "distorted trigonal bipyramidal", "opposite_each_other": ["F and F"], "bonds_to_the_centre": [{"donor": "F", "B3LYP-D4_lengths_Å": [1.97, 1.972], "ωB97M-V_bond_orders": [0.56, 0.55]}, {"donor": "O", "B3LYP-D4_lengths_Å": [1.727], "ωB97M-V_bond_orders": [1.71]}, {"donor": "OH", "B3LYP-D4_lengths_Å": [1.965, 1.965], "ωB97M-V_bond_orders": [0.72, 0.72]}], "ωB97M-V_charges_e": {"W": 2.0, "F, on average": -0.62, "O": -0.76, "OH, on average": -0.5}, "ωB97M-V_spin_on_the_centre": 0.94, "most_positive_proton": {"on": "O", "ωB97M-V_charge_e": 0.393, "B3LYP-D4_bond_length_Å": 0.971}, "ωB97M-V_levels_eV": {"highest filled": -7.495, "lowest empty": 0.873}, "ωB97M-V_dipole_D": 3.98, "ωB97M-V_SMD_solvation_energy_kJ_per_mol": -256.8, "B3LYP-D4_zero_point_energy_kJ_per_mol": 87.0, "symmetry_number": 2, "searched": {"relaxations by the learned potential": 264, "constitutions ranked by DFT": 20, "forms that DFT began to relax": 14}, "other_forms": [{"form": "[WOF₂(OH)₂(H₂O)]⁻", "spin": "doublet", "shape": "octahedral", "donors": {"F": 2, "O": 1, "OH": 2, "H₂O": 1}, "free_energy_above_it_with_no_outer_waters_kJ_per_mol": {"ωB97M-V": 1.7, "PBE0-D3(BJ)": 7.5, "r²SCAN-D4": 2.0, "LC-ωPBE-D3(BJ)": 4.6}}], "B3LYP-D4_harmonic_wavenumbers_cm⁻¹": "99 191 195 220 227 245 248 404 410 518 526 576 616 797 810 947 3755 3758", "B3LYP-D4_atoms_Å": "W 0.000 0.000 0.000; F 1.514 1.251 -0.141; F -0.883 -1.763 0.026; O -1.328 1.077 0.243; O 0.399 -0.399 -1.882; O 0.897 -0.594 1.645; H -0.075 -1.171 -2.231; H 0.527 -1.407 2.026", "forms_compared_with_outer_waters": {"about": "Each is from its own search, and as DFT left it. Their free energies are by ωB97M-V and the learned potential's vibrations, and are unsure by about 10 kJ/mol. ", "forms": [{"form": "[WOF₂(OH)₂]⁻", "spin": "doublet", "shape": "trigonal bipyramidal", "donors": {"F": 2, "O": 1, "OH": 2}, "free_energy_kJ_per_mol": 0}, {"form": "[WOF₂(OH)₂(H₂O)]⁻", "spin": "doublet", "shape": "octahedral", "donors": {"F": 2, "O": 1, "OH": 2, "H₂O": 1}, "free_energy_kJ_per_mol": 12}]}, "its_clusters_with_outer_waters": [{"hydrogen_bonds_given_to_the_outer_waters": 2, "hydrogen_bonds_taken_from_them": 7, "ωB97M-V_charge_on_them_e": -0.2, "B3LYP-D4_bonds_to_the_centre_Å": {"F": [1.96, 2.017], "O": [1.73], "OH": [1.947, 1.955]}, "ωB97M-V_chemical_potential_less_that_with_no_outer_waters_kJ_per_mol": 3.9}], "the_first_cluster's_B3LYP-D4_atoms_Å": "W 0.000 0.000 0.000; F 1.682 0.985 -0.207; F -1.341 -1.495 0.186; O -1.116 1.321 0.037; O 0.437 -0.794 -1.732; O 0.746 -0.585 1.701; H -0.092 -1.563 -2.080; H 0.272 -1.267 2.243; O -0.747 -3.010 -2.770; H -1.638 -3.078 -2.356; H -0.190 -3.675 -2.311; O -3.199 -2.860 -1.433; H -2.735 -2.223 -0.859; H -3.272 -3.663 -0.871; O 2.738 -2.429 -1.246; H 2.970 -2.214 -0.311; H 2.023 -1.794 -1.464; O -2.985 1.266 2.314; H -3.056 0.297 2.448; H -2.361 1.352 1.569; O -0.582 -4.083 0.832; H -0.817 -3.177 0.550; H 0.062 -4.379 0.145; O -3.110 -4.971 0.404; H -3.177 -5.914 0.193; H -2.150 -4.791 0.586; O -0.398 -2.561 3.253; H -0.320 -3.270 2.583; H -1.332 -2.263 3.164; O 3.238 -1.716 1.389; H 2.362 -1.290 1.563; H 3.264 -2.483 1.979; O 1.083 -4.565 -1.293; H 1.783 -3.858 -1.265; H 1.531 -5.386 -1.544; O 1.979 0.332 -3.702; H 2.862 -0.041 -3.562; H 1.429 -0.066 -2.985; O -2.883 -1.555 2.484; H -3.579 -2.255 2.423; H -2.449 -1.557 1.609; O -4.685 -3.620 2.200; H -4.777 -4.130 3.019; H -4.155 -4.196 1.597"}, {"species": "[WF₂(OH)₃(H₂O)]⁻", "spin": "triplet", "spins_tried": ["triplet", "singlet"], "ωB97M-V_⟨S²⟩": 2.006, "coordination_number": 6, "shape": "octahedral", "opposite_each_other": ["F and F", "H₂O and OH", "OH and OH"], "bonds_to_the_centre": [{"donor": "F", "B3LYP-D4_lengths_Å": [2.043, 2.045], "ωB97M-V_bond_orders": [0.47, 0.47]}, {"donor": "OH", "B3LYP-D4_lengths_Å": [1.949, 1.991, 1.992], "ωB97M-V_bond_orders": [0.82, 0.7, 0.7]}, {"donor": "H₂O", "B3LYP-D4_lengths_Å": [2.312], "ωB97M-V_bond_orders": [0.24]}], "ωB97M-V_charges_e": {"W": 1.78, "F, on average": -0.7, "OH, on average": -0.51, "H₂O": 0.15}, "ωB97M-V_spin_on_the_centre": 1.83, "most_positive_proton": {"on": "O", "ωB97M-V_charge_e": 0.432, "B3LYP-D4_bond_length_Å": 0.972}, "ωB97M-V_levels_eV": {"highest filled": -6.726, "lowest empty": 0.799}, "ωB97M-V_dipole_D": 6.97, "ωB97M-V_SMD_solvation_energy_kJ_per_mol": -326.1, "B3LYP-D4_zero_point_energy_kJ_per_mol": 175.4, "symmetry_number": 2, "searched": {"relaxations by the learned potential": 528, "constitutions ranked by DFT": 33, "forms that DFT began to relax": 26}, "other_forms": [{"form": "[WF₂(OH)₃]⁻", "spin": "triplet", "shape": "trigonal bipyramidal", "donors": {"F": 2, "OH": 3}, "free_energy_above_it_with_no_outer_waters_kJ_per_mol": {"ωB97M-V": 0.5, "PBE0-D3(BJ)": -6.8, "r²SCAN-D4": -1.0, "LC-ωPBE-D3(BJ)": -2.2}}, {"form": "[WOF₂(OH)]⁻", "spin": "singlet", "shape": "square planar", "donors": {"F": 2, "OH": 1, "O": 1}, "free_energy_above_it_with_no_outer_waters_kJ_per_mol": {"ωB97M-V": 27.2, "PBE0-D3(BJ)": 24.9, "r²SCAN-D4": 21.4, "LC-ωPBE-D3(BJ)": 52.8}}], "B3LYP-D4_harmonic_wavenumbers_cm⁻¹": "86 107 127 144 152 158 186 188 193 228 284 343 402 432 440 449 478 514 561 604 624 744 747 797 1554 3732 3742 3747 3748 3820", "B3LYP-D4_atoms_Å": "W 0.000 0.000 0.000; F 1.747 1.042 0.196; F -1.749 -1.040 -0.204; O 1.019 -1.604 -0.595; O -0.056 -0.253 1.931; O -1.021 1.693 -0.228; O 0.154 0.341 -2.281; H 0.192 -0.482 -2.797; H -1.971 1.570 -0.384; H -0.577 0.860 -2.656; H 1.971 -1.457 -0.720; H -0.811 -0.780 2.245", "its_clusters_with_outer_waters": [{"hydrogen_bonds_given_to_the_outer_waters": 4, "hydrogen_bonds_taken_from_them": 7, "ωB97M-V_charge_on_them_e": -0.22, "B3LYP-D4_bonds_to_the_centre_Å": {"F": [2.015, 2.1], "OH": [1.956, 1.979, 2.022], "H₂O": [2.247]}, "ωB97M-V_chemical_potential_less_that_with_no_outer_waters_kJ_per_mol": -13.1}], "the_first_cluster's_B3LYP-D4_atoms_Å": "W 0.000 0.000 0.000; F 1.772 0.959 0.034; F -1.850 -0.990 0.088; O 0.877 -1.688 -0.686; O 0.218 -0.269 1.925; O -0.890 1.766 -0.076; O -0.195 0.195 -2.230; H -0.316 -0.658 -2.701; H -1.869 1.754 -0.127; H -0.768 0.867 -2.682; H 1.735 -1.482 -1.119; H -0.510 -0.750 2.353; O 2.379 -1.872 2.709; H 1.686 -1.214 2.479; H 2.091 -2.659 2.204; O -1.742 1.952 -3.591; H -1.580 1.839 -4.540; H -2.614 1.511 -3.420; O 0.309 3.294 -2.007; H -0.341 3.111 -2.710; H -0.082 2.803 -1.239; O -1.653 -3.219 1.712; H -0.731 -3.494 1.517; H -1.783 -2.432 1.145; O -3.687 1.093 -0.121; H -3.899 1.009 -1.076; H -3.215 0.261 0.079; O 2.569 1.894 -2.904; H 1.761 2.358 -2.571; H 2.533 1.996 -3.866; O -3.950 0.561 -2.872; H -4.773 0.505 -3.381; H -3.641 -0.376 -2.737; O 3.106 -0.732 -2.167; H 2.871 0.193 -2.428; H 3.357 -1.179 -2.988; O -3.005 -1.881 -2.198; H -2.649 -1.601 -1.325; H -2.199 -2.173 -2.670; O 1.041 -3.735 1.021; H 1.301 -4.548 0.562; H 1.013 -3.024 0.321; O -0.369 -2.483 -2.940; H 0.250 -2.857 -3.583; H 0.127 -2.410 -2.082; O 4.857 -0.952 -0.033; H 4.273 -0.853 -0.820; H 5.747 -0.762 -0.364"}], "run_times": ["a search by a learned potential (OrbMol-v2, with a cheap continuum), with single points and forces by B3LYP-D4 in C-PCM water in PySCF, 3 runs (12 to 14 atoms): 157 to 301 s each on 8 vCPUs (AMD EPYC, Intel Xeon).", "relaxation of the likeliest forms by B3LYP-D4 in C-PCM water, in PySCF, 6 runs (11 to 12 atoms): 230 to 548 s each on 8 vCPUs (AMD EPYC).", "a search by a learned potential (OrbMol-v2, with a cheap continuum and a closed-shell stand-in for the centre), with single points and forces by B3LYP-D4 in C-PCM water in PySCF, 3 runs (12 to 14 atoms): 195 to 237 s each on 8 vCPUs (AMD EPYC, Intel Xeon).", "a search by a learned potential (OrbMol-v2, with a cheap continuum), with single points by B3LYP-D4 in C-PCM water in PySCF (3 atoms): 18 s on 8 vCPUs (AMD EPYC).", "relaxation of the likeliest forms by B3LYP-D4 in C-PCM water, in PySCF (3 atoms): 17 s on 4 vCPUs (AMD EPYC).", "vibrations by B3LYP-D4 in C-PCM water, in PySCF, 5 runs (2 to 9 atoms): 5 to 224 s each on 4 vCPUs (AMD EPYC).", "def2-TZVPD single points in PySCF, in four functionals in SMD water, and in ωB97M-V also in C-PCM and a vacuum, 14 runs (2 to 12 atoms): 5 to 455 s each on 4 vCPUs (AMD EPYC, Intel Xeon).", "vibrations by B3LYP-D4 in C-PCM water, in PySCF, 2 runs (11 to 12 atoms): 132 to 188 s each on 16 vCPUs (AMD EPYC, Intel Xeon).", "a search of outer waters by a learned potential (OrbMol-v2, with a cheap continuum), 3 runs (44 to 48 atoms): 457 to 941 s each on 32 vCPUs (AMD EPYC).", "relaxation with outer waters by B3LYP-D4 in C-PCM water, in PySCF, 6 runs (44 to 48 atoms): 1,115 to 2,075 s each on 16 vCPUs (AMD EPYC, Intel Xeon).", "a search of outer waters by a learned potential (OrbMol-v2, with a cheap continuum), with a closed-shell stand-in for the centre, 3 runs (44 to 48 atoms): 679 to 862 s each on 32 vCPUs (AMD EPYC, Intel Xeon).", "def2-TZVPD single points in PySCF, in three functionals in SMD water, 3 runs (44 to 48 atoms): 1,143 to 1,677 s each on 16 vCPUs (AMD EPYC, Intel Xeon).", "vibrations with outer waters by B3LYP-D4 in C-PCM water, in PySCF, 4 runs (44 to 48 atoms): 1,661 to 2,871 s each on 32 vCPUs (AMD EPYC, Intel Xeon).", "relaxation by B3LYP-D4 in C-PCM water, in PySCF (2 atoms): 17 s on 4 vCPUs (AMD EPYC)."]}